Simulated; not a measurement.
{"material": "amorphous Ba₃₇Hf₃₄Ta₂₉ oxide", "family": "optical oxide films and glasses", "design": {"base": "Hf", "second": "Ba", "second_percent": 37, "third": "Ta", "third_percent": 29, "fourth": null, "fourth_percent": 0}, "nominal_atomic_percent": {"Ba": 13.33, "Hf": 12.25, "O": 63.96, "Ta": 10.45}, "method": "One cell of this glass, which learned potentials quenched from the melt and DFT then relaxed. One cell's values scatter about the glass's. Springs kept the hot anions from pairing. So fast a quench leaves more disorder than a real glass has, and the composition may really crystallise or unmix. VASP then calculated the cells in r²SCAN+rVV10 at one k-point, without spin. A cell counts as relaxed if no force is over 0.15 eV/Å. A learned potential proposes how the ions follow a strain or a field, and directions in which it slides are pinned. That can leave one cell's modulus a fifth too high. The moduli are Voigt's averages, an upper bound. Neighbours are counted within 1.32 times the cation's usual distance to its three nearest anions, and their means are over the cations. The mean bond length averages each kind of bond's median. The formation energy is from the elements' crystals and molecules, whose runs had their own cutoff and k-meshes, with no correction. The electrons' responses are plain r²SCAN's. The spectrum is of independent electrons on a finer mesh, with the empty bands raised by HSE06's shift. Tauc's line is fitted where α is 30,000 to 200,000 per cm, and no gap is given where it ends well below the cells' lowest transitions. The index is at 633 nm, from ε∞ in a finite field, with that spectrum's dispersion.", "check_against_measurements": {"summary": "Against measurements on dense films and bulk glasses of oxides and oxynitrides, this method's mean error, and its root-mean-square error in a change, were: density 1% low and 5% (45 cases); Young's modulus 18% low and 21% (29 cases); index 1% high and 3% (34 cases); dielectric constant κ 3% low and 37% (76 cases); Tauc gap 13% low and 23% (31 cases, and 1 with no value). Over amorphous materials of all sorts, they were 1% high and 2% for 50 bond lengths, and 1% high and 13% for 53 coordination numbers. No formation energy or thermal conductivity was compared.", "properties": {"density": {"bar": "met", "least_change_taken_as_resolved": "12%"}, "Young's modulus": {"bar": "missed, with an error in a change of 21% (23% among films), against a bar of 11% and 64% for predicting no change", "least_change_taken_as_resolved": "26%"}, "refractive index": {"bar": "missed, with an error in a change of 4.1% among films, against a bar of 3.5% and 19% for predicting no change", "least_change_taken_as_resolved": "7%"}, "dielectric constant κ": {"bar": "missed, with an error in a change of 37% (45% among films), against a bar of 15% and 90% for predicting no change", "least_change_taken_as_resolved": "57%"}, "Tauc gap": {"bar": "missed, with an error in a change of 23%, against a bar of 9% and 39% for predicting no change", "least_change_taken_as_resolved": "26%"}, "mean bond length": {"bar": "missed, with an error in a change of 2.7% among films, against a bar of 2% and 22% for predicting no change", "least_change_taken_as_resolved": "4%"}, "mean coordination number": {"bar": "missed, with an error in a change of 13% (15% among films), against a bar of 10% and 69% for predicting no change", "least_change_taken_as_resolved": "17%"}}}, "atoms_in_the_cell": {"Ba": 13, "Hf": 12, "O": 62, "Ta": 10}, "density_g_per_cm3": 6.947, "youngs_modulus_gpa": 71.424, "mean_coordination": 6.286, "mean_bond_length_angstrom": 2.364, "formation_energy_ev_per_atom": -3.405, "static_dielectric_constant": 15.413, "refractive_index": 1.899, "tauc_gap_ev": 5.249, "bulk_modulus_gpa": 61.271, "shear_modulus_gpa": 27.351, "electronic_dielectric_constant": 3.504, "hse06_gap_between_levels_at_gamma_ev": 5.271, "failures": [], "structure_from_the_learned_potential": {"cubic_cell_side_angstrom": 11.744, "positions_angstrom": {"Ba": [[10.83, 3.2, 5.502], [8.76, 7.78, 6.058], [7.403, 4.491, 7.974], [5.713, 1.979, 4.953], [2.305, 4.077, 2.128], [6.265, 2.837, 0.639], [0.137, 3.751, 9.38], [5.206, 0.276, 8.612], [10.47, 3.85, 1.106], [4.636, 8.039, 8.164], [0.422, 7.559, 7.3], [8.735, 8.633, 1.567], [3.473, 8.08, 1.169]], "Hf": [[6.273, 11.103, 2.489], [11.035, 11.279, 6.134], [10.956, 6.297, 4.002], [0.27, 10.167, 0.52], [9.523, 0.942, 2.587], [3.057, 7.236, 4.609], [3.157, 10.731, 4.96], [2.078, 1.783, 6.693], [0.95, 0.78, 3.302], [8.577, 0.084, 11.37], [0.437, 9.165, 3.921], [3.171, 4.632, 7.445]], "O": [[10.847, 8.061, 2.928], [3.867, 3.013, 6.598], [6.384, 4.978, 10.602], [11.726, 10.232, 7.903], [4.553, 10.319, 1.633], [1.351, 3.709, 7.194], [0.694, 5.327, 0.212], [3.059, 6.24, 2.999], [6.641, 9.028, 6.368], [4.087, 4.213, 0.128], [0.471, 10.604, 2.471], [8.804, 1.699, 0.79], [5.095, 1.069, 2.036], [2.273, 1.232, 8.846], [3.092, 10.256, 9.231], [6.934, 9.281, 3.345], [6.394, 9.68, 9.166], [8.884, 6.102, 3.56], [9.534, 2.766, 8.012], [0.088, 6.458, 9.558], [9.464, 8.932, 8.386], [10.084, 11.089, 1.022], [2.907, 11.712, 3.246], [11.656, 4.692, 3.269], [7.704, 0.482, 3.342], [0.176, 1.152, 6.895], [7.49, 1.061, 9.886], [5.19, 10.902, 4.4], [7.522, 7.565, 11.116], [9.131, 4.649, 10.23], [9.889, 0.29, 9.629], [10.643, 0.468, 4.319], [9.251, 11.614, 7.052], [6.216, 3.852, 3.079], [9.061, 2.98, 3.268], [4.077, 6.962, 10.629], [7.489, 7.111, 8.396], [8.855, 9.912, 10.586], [0.91, 8.205, 0.706], [0.933, 7.304, 4.734], [3.912, 9.059, 5.855], [3.484, 0.319, 6.39], [9.902, 6.616, 0.154], [3.82, 0.65, 11.132], [5.163, 7.303, 4.436], [0.406, 11.29, 10.479], [11.34, 1.79, 2.23], [2.692, 4.627, 9.435], [7.02, 1.633, 7.299], [2.528, 9.014, 3.699], [11.213, 8.964, 10.648], [1.125, 10.931, 5.056], [10.588, 5.93, 5.912], [4.925, 5.221, 8.381], [1.574, 2.066, 4.701], [2.091, 1.479, 1.571], [2.916, 6.363, 6.499], [7.212, 10.955, 0.758], [7.986, 4.886, 1.197], [10.837, 9.324, 5.447], [2.227, 10.667, 0.334], [7.693, 4.209, 5.406]], "Ta": [[7.819, 8.604, 9.49], [5.719, 9.036, 4.832], [3.509, 0.209, 1.34], [4.331, 5.192, 10.323], [8.048, 5.676, 11.275], [7.894, 4.423, 3.599], [11.679, 6.899, 11.344], [8.601, 1.208, 8.219], [2.313, 11.601, 10.13], [10.589, 10.238, 9.369]]}}, "structure_relaxed_by_dft": {"cubic_cell_side_angstrom": 11.716, "positions_angstrom": {"Ba": [[10.829, 3.201, 5.518], [8.558, 7.4, 6.025], [7.314, 4.376, 8.045], [5.701, 1.917, 4.942], [2.355, 4.098, 2.243], [6.256, 2.869, 0.663], [0.163, 3.58, 9.426], [5.265, 0.201, 8.546], [10.437, 3.874, 1.144], [4.553, 7.943, 8.166], [0.351, 7.511, 7.27], [8.755, 8.607, 1.592], [3.493, 8.079, 1.164]], "Hf": [[6.206, 11.073, 2.41], [11.012, 11.13, 6.121], [11.011, 6.31, 3.958], [0.22, 10.13, 0.442], [9.401, 1.025, 2.7], [3.175, 7.251, 4.672], [3.166, 10.725, 4.906], [2.055, 1.754, 6.667], [0.902, 0.769, 3.269], [8.613, 0.15, 11.382], [0.498, 9.125, 3.855], [3.125, 4.583, 7.454]], "O": [[11.0, 7.992, 2.733], [3.858, 2.986, 6.599], [6.317, 5.034, 10.643], [11.712, 10.084, 7.838], [4.496, 10.355, 1.542], [1.315, 3.659, 7.186], [0.689, 5.336, 0.263], [3.286, 6.257, 3.062], [6.916, 9.332, 6.264], [4.04, 4.184, 0.191], [0.469, 10.578, 2.417], [8.734, 1.751, 0.877], [5.057, 1.111, 2.01], [2.194, 1.241, 8.804], [3.165, 10.245, 9.15], [6.812, 9.237, 3.222], [6.265, 9.579, 9.056], [8.927, 6.167, 3.498], [9.573, 2.76, 7.985], [0.08, 6.393, 9.531], [9.465, 8.701, 8.35], [10.05, 11.034, 0.941], [2.868, 11.705, 3.192], [11.669, 4.668, 3.275], [7.582, 0.501, 3.365], [0.162, 1.069, 6.836], [7.509, 1.219, 9.897], [5.171, 10.929, 4.344], [7.593, 7.595, 11.025], [9.03, 4.586, 10.239], [9.997, 0.46, 9.766], [10.534, 0.423, 4.352], [9.404, 11.347, 7.432], [6.179, 3.874, 3.15], [8.991, 3.004, 3.386], [3.946, 6.927, 10.599], [7.279, 7.042, 8.292], [8.635, 10.144, 10.197], [1.005, 8.226, 0.484], [1.025, 7.278, 4.687], [3.977, 9.107, 5.864], [3.486, 0.332, 6.35], [9.862, 6.542, 0.184], [3.806, 0.7, 11.053], [5.335, 7.289, 4.759], [0.419, 11.098, 10.312], [11.235, 1.8, 2.271], [2.641, 4.535, 9.444], [7.154, 1.509, 7.221], [2.617, 8.997, 3.692], [10.892, 8.968, 10.676], [1.113, 10.863, 5.022], [10.619, 5.898, 5.852], [4.871, 5.129, 8.418], [1.549, 2.048, 4.678], [2.016, 1.54, 1.56], [2.915, 6.333, 6.516], [7.248, 10.899, 0.748], [7.924, 4.915, 1.274], [10.775, 9.224, 5.3], [2.168, 10.754, 0.29], [7.707, 4.504, 5.437]], "Ta": [[7.76, 8.552, 9.338], [5.803, 9.112, 4.879], [3.457, 0.287, 1.289], [4.257, 5.152, 10.341], [8.029, 5.687, 11.29], [7.856, 4.509, 3.6], [11.636, 6.879, 11.294], [8.671, 1.197, 8.303], [2.319, 11.55, 10.057], [10.474, 10.266, 9.256]]}}, "run_times": ["melt and quench on the learned potential PET-MAD-S 1.6 (with VASP's single points, to correct its pressure), 6 runs (97 atoms): 7,384 to 16,436 s each on 4 vCPUs (AMD EPYC).", "r²SCAN+rVV10 relaxation in VASP, 6 runs (97 atoms): 435 to 2,856 s each on 16 vCPUs (AMD EPYC, Intel Xeon).", "r²SCAN response to a field in VASP, 4 runs (97 atoms): 1,178 to 4,801 s each on 16 vCPUs (AMD EPYC, Intel Xeon).", "r²SCAN+rVV10 force constants in VASP, 4 runs (97 atoms): 535 to 1,069 s each on 16 vCPUs (AMD EPYC, Intel Xeon).", "r²SCAN+rVV10 elastic constants in VASP, 4 runs (97 atoms): 1,500 to 1,986 s each on 16 vCPUs (AMD EPYC).", "HSE06 levels in VASP, 4 runs (97 atoms): 283 to 485 s each on 16 vCPUs (AMD EPYC, Intel Xeon).", "r²SCAN optical spectrum in VASP, 4 runs (97 atoms): 636 to 1,578 s each on 16 vCPUs (AMD EPYC, Intel Xeon).", "r²SCAN+rVV10 elastic constants in VASP, with no result, 2 runs: 1,707 to 1,745 s each on 16 vCPUs (AMD EPYC)."]}